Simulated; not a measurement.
{"formula": "Au3TiTe4", "space_group": "P-43m", "property": "electron–phonon coupling and superconductivity", "method": {"name": "Harmonic phonons and their coupling to the electrons by linear response in PBEsol, with spin–orbit coupling, and then the isotropic Eliashberg equations, with an assumed μ* of 0.13, the conventional value (arXiv:cond-mat/9604124), which we take at the phonons' root mean square energy", "program": "dft", "known_error": "In our tests on 11 heavy superconductors it gave 0.4 to 3.4 times the measured transition temperatures, and typically 0.8 times."}, "notes": ["The mesh of phonons stands for a supercell 12 Å wide. The electrons' smearing of 0.4 eV, with which the phonons were calculated, can hide a weak charge-density wave. For the sums over the Fermi surface, the phonons and their coupling were interpolated onto a much denser mesh.", "Spin fluctuations are left out, and if they are strong here they would lower the transition, or remove it.", "Our own script gets the gap at 0 K, which is Δ and not 2Δ, from the isotropic transition by Mitrović's fit, the coherence length from that gap, and the penetration depth from λ and the plasma energy, as means over directions for a crystal without defects.", "It's in PBEsol since we don't run r²SCAN's linear response with spin–orbit coupling."], "caution": "Some of these results are doubtful; see the notes after them.", "structure": {"cell": {"a": 6.136}, "sites": [["Au", "3c", 0, 0.5, 0.5], ["Ti", "1b", 0.5, 0.5, 0.5], ["Te", "4e", 0.241, 0.241, 0.241]], "relaxed_in": "r²SCAN+rVV10", "starting_structure": "a calculated one from the Alexandria database"}, "values": {"electron_phonon_coupling_lambda": 0.54, "lambda_by_the_element_that_moves": {"Au": 0.28, "Ti": 0.06, "Te": 0.21}, "three_lowest_branches_share_of_lambda_percent": 22, "most_strongly_coupled_share_of_the_zone_that_gives_half_of_lambda_percent": 46, "superconducting_temperature_K": 0.7, "superconducting_temperature_at_other_mu_star_K": {"0.10": 1.1, "0.16": 0.41}, "superconducting_temperature_anisotropic_K": 0.75, "superconducting_temperature_by_mcmillans_formula_K": 0.86, "superconducting_temperature_by_allen_and_dynes_formula_K": 0.88, "superconducting_gap_meV": 0.11, "london_penetration_depth_nm": 100, "coherence_length_nm": 420, "sommerfeld_coefficient_with_phonon_enhancement_mJ_per_K2_per_mol_of_formula_units": 17, "states_of_both_spins_at_fermi_level_per_eV_per_atom": 0.59, "plasma_energy_eV": 2.4, "root_mean_square_fermi_speed_1e6_m_per_s": 0.33, "coupling_weighted_logarithmic_mean_phonon_energy_meV": 6.8, "coupling_weighted_root_mean_square_phonon_energy_meV": 12, "lambda_times_mean_square_phonon_energy_meV2": 78, "phonon_energy_below_which_half_of_lambda_lies_meV": 5.7, "highest_phonon_energy_meV": 28}, "ground_state": {"method": "r²SCAN+rVV10", "program": "dft", "energy_above_hull_meV_per_atom": 60, "magnetic_order": "none"}, "notes_on_the_results": {"notes": ["The values aren't for the structure given, but for the one to which it relaxes again in PBEsol without dispersion forces or spin–orbit coupling, where its volume is 0.7% smaller.", "The anisotropic transition temperature is from equations that let the gap vary over the Fermi surface, and follow the density of states away from the Fermi level. At a quarter of that temperature, the middle 90% of the states at the Fermi level have gaps of 0.091 to 0.133 meV, a spread of 38% of their mean. With a transition under 1 K, that spread is unsure, and isn't among the values.", "With an eighth of the points on the mesh for the Fermi surface, λ comes out within 1%, and the transition within 0.1 K. The full mesh's density of states is within 3% of the converged one. The phonons' own mesh wasn't refined."]}, "run_times": {"this_property": ["PBEsol single point, 2 runs (8 atoms): 12 s (54 k-points) and 28 s (500 k-points) on 4 vCPUs (Intel Xeon).", "PBEsol relaxation (8 atoms, 256 k-points, 4 steps): 15 s on 4 vCPUs (Intel Xeon).", "PBEsol+SOC DFPT electron–phonon coupling with its ground state, Boltzmann resistivity and Eliashberg equations (8 atoms, 6×6×6 k-mesh, 2×2×2 q-mesh, 14×14×14 fine k- and q-mesh): 15 min on 60 vCPUs (Intel Xeon).", "Together these used 16 vCPU-hours."]}}